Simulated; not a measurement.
{"material": "monolayer SnS on ZrSiTe", "family": "contacts to monolayer semiconductors", "design": {"channel": "SnS", "contact": "ZrSiTe", "face": null}, "system": "monolayer SnS on ZrSiTe", "channel": "SnS", "contact": "ZrSiTe", "contact_structure": "ZrSiS type", "contact_face": "(001)", "method": "One unstrained sheet on a slab of the contact, relaxed in r²SCAN+rVV10 by our DFT code, with 0.1 eV of Gaussian smearing, from a structure that the learned potential PET-MAD had chosen and relaxed. The free sheet's HSE06 band edges, with spin–orbit shifts from r²SCAN in VASP, are placed by the electrostatic potential at the sheet's innermost atoms. The values are the cells' weighted mean.", "check_against_measurements": {"summary": "Against published spectra of 18 monolayers on clean conductors (such as those of Bruix et al.), hole barriers were 0.20 eV off (root mean square, and 0.64 at worst), and the change from one channel to another 0.13 eV off, while three monolayer transistors' electron barriers (Xing et al. and Liu et al.) were 0.16 to 0.63 eV under the calculated ones. The change from one contact to another is much less sure: in those spectra it was 0.23 eV off, no better than predicting no change (0.20), and in devices, mostly of thicker flakes that were calculated as one sheet, it was 0.34 eV off against 0.42, a gain that rests on one laboratory's series, with only 5 of 14 large calculated changes measured at half their size or more. One more measured contact gave no result, as its relaxation didn't settle. A later comparison, with one spectrum each of MoSSe, WSSe, PtTe₂, phosphorene, arsenene and PbI₂ (such as that of Sakano et al.), was worse: their hole barriers were 0.38 eV off (0.73 for phosphorene), and a change of channel 0.41 eV, against 0.73 for predicting none. Beyond those, only the dichalcogenides of Mo and W, PtSe₂, InSe and GaSe were compared. The other properties, the metallic compounds and most of the other contacts weren't.", "properties": {"electron barrier": {"bar": "missed, with an error of 0.23 eV in a change of contact in spectra, against 0.20 for predicting no change, though it met the bar in devices and, over all the spectra, for a change of channel", "least_change_taken_as_resolved": "0.45 eV"}, "hole barrier": {"bar": "missed, with an error of 0.23 eV in a change of contact in spectra, against 0.20 for predicting no change, though it met the bar in devices and, over all the spectra, for a change of channel", "least_change_taken_as_resolved": "0.45 eV"}}, "failed": {"a barrier's change between two contacts, against spectra": "an error in a change of 0.23 eV, against a bar of 0.40 and 0.20 for predicting no change, though it beat that against devices"}}, "limits": "This is an ideal, clean and static contact to an undoped sheet, unlike a metal that is evaporated straight onto one. The free sheet's edges are moved rigidly, which leaves out the contact's screening of the gap and the mixing of their states. Barriers read from transistors can be far lower. Only pure Fe, Co and Ni have spin, and no charge density wave is looked for, though a contact's free top layer can relax into one. The sheet can shift one thin slab's work function by up to about 0.3 eV.", "definitions": "The electron barrier is the sheet's conduction edge less the Fermi level, and the hole barrier the Fermi level less its valence edge. The spacing is between the two facing planes of atoms. The work of separation parts the two without letting either relax.", "free_sheet": {"structure": "puckered", "lattice_A": [3.959, 4.351], "ionisation_energy_eV": 5.134, "electron_affinity_eV": 2.996}, "values": {"electron_barrier_eV": 1.754, "hole_barrier_eV": 0.384, "work_function_of_slab_underside_eV": 4.884, "vacuum_level_change_on_adding_sheet_eV": -0.098, "rigid_work_of_separation_J_per_m2": 0.327, "spacing_between_outer_planes_A": 3.341}, "cells": [{"contact_thickness": "1 layer", "contact_strains": [0.0295, -0.0318], "area_A2": 189.48, "weight": 1, "values": {"electron_barrier_eV": 1.754, "hole_barrier_eV": 0.384, "work_function_of_slab_underside_eV": 4.884, "vacuum_level_change_on_adding_sheet_eV": -0.098, "rigid_work_of_separation_J_per_m2": 0.327, "spacing_between_outer_planes_A": 3.341}, "largest_force_eV_per_A": 0.005, "structure_from_learned_potential": {"cell_A": [[3.959, 13.052, 0.0], [-11.878, 8.701, 0.0], [0.0, 0.0, 27.459]], "symbols": ["Sn", "Sn", "S", "S", "Sn", "Sn", "S", "S", "Sn", "Sn", "S", "S", "Sn", "Sn", "S", "S", "Sn", "Sn", "S", "S", "Sn", "Sn", "S", "S", "Sn", "Sn", "S", "S", "Sn", "Sn", "S", "S", "Sn", "Sn", "S", "S", "Sn", "Sn", "S", "S", "Sn", "Sn", "S", "S", "Te", "Te", "Te", "Te", "Te", "Te", "Te", "Te", "Te", "Te", "Te", "Te", "Te", "Te", "Zr", "Zr", "Zr", "Zr", "Zr", "Zr", "Zr", "Zr", "Zr", "Zr", "Zr", "Zr", "Zr", "Zr", "Si", "Si", "Si", "Si", "Si", "Si", "Si", "Si", "Si", "Si", "Si", "Si", "Si", "Si", "Si", "Si", "Si", "Si", "Si", "Si", "Si", "Si", "Si", "Si", "Si", "Si", "Si", "Si", "Zr", "Zr", "Zr", "Zr", "Zr", "Zr", "Zr", "Zr", "Zr", "Zr", "Zr", "Zr", "Zr", "Zr", "Te", "Te", "Te", "Te", "Te", "Te", "Te", "Te", "Te", "Te", "Te", "Te", "Te", "Te"], "positions_A": [[-15.634, 30.282, 17.519], [-13.621, 32.472, 20.301], [-15.607, 30.7, 20.073], [-13.67, 32.837, 17.74], [-15.664, 34.592, 17.436], [-13.626, 36.79, 20.289], [-15.615, 35.042, 19.982], [-13.65, 37.209, 17.744], [-15.626, 38.987, 17.475], [-13.631, 41.126, 20.409], [-15.613, 39.373, 20.045], [-13.65, 41.558, 17.872], [-11.628, 25.879, 17.459], [-9.703, 28.12, 20.35], [-11.667, 26.334, 19.999], [-9.673, 28.474, 17.792], [-11.665, 30.218, 17.364], [-9.694, 32.451, 20.273], [-11.664, 30.692, 19.901], [-9.66, 32.841, 17.721], [-11.663, 34.571, 17.316], [-9.704, 36.777, 20.302], [-11.66, 35.022, 19.871], [-9.674, 37.199, 17.758], [-11.656, 38.975, 17.434], [-9.683, 41.147, 20.352], [-11.65, 39.38, 20.004], [-9.699, 41.547, 17.804], [-7.688, 21.598, 17.604], [-5.714, 23.751, 20.459], [-7.704, 21.982, 20.165], [-5.745, 24.12, 17.91], [-7.71, 25.89, 17.548], [-5.716, 28.112, 20.368], [-7.713, 26.349, 20.078], [-5.716, 28.491, 17.82], [-7.697, 30.23, 17.399], [-5.736, 32.423, 20.382], [-7.713, 30.676, 19.945], [-5.687, 32.848, 17.846], [-7.662, 34.598, 17.438], [-5.755, 36.778, 20.448], [-7.716, 35.016, 19.994], [-5.706, 37.166, 17.904], [-5.654, 18.952, 14.055], [-3.388, 16.148, 14.029], [-1.137, 13.366, 14.03], [1.133, 10.574, 14.056], [-8.482, 16.462, 14.031], [-6.215, 13.672, 14.042], [-3.953, 10.878, 14.049], [-1.691, 8.084, 14.045], [0.572, 5.295, 14.024], [-9.044, 11.185, 14.06], [-6.776, 8.387, 14.025], [-4.527, 5.601, 14.041], [-2.259, 2.798, 14.06], [0.0, -0.001, 14.016], [-5.934, 16.318, 12.65], [-3.677, 13.51, 12.646], [-1.407, 10.722, 12.648], [0.852, 7.934, 12.649], [-8.76, 13.818, 12.649], [-6.501, 11.034, 12.654], [-4.232, 8.236, 12.649], [-1.979, 5.435, 12.654], [0.289, 2.647, 12.654], [-9.326, 8.543, 12.653], [-7.072, 5.744, 12.65], [-0.836, 16.009, 12.651], [1.412, 13.208, 12.651], [-8.197, 19.107, 12.653], [-4.522, 17.559, 10.541], [-2.259, 14.764, 10.542], [0.004, 11.968, 10.541], [2.266, 9.171, 10.542], [-7.35, 15.074, 10.542], [-5.088, 12.275, 10.541], [-2.824, 9.482, 10.541], [-0.562, 6.685, 10.543], [-10.178, 12.588, 10.542], [-7.915, 9.791, 10.544], [-5.653, 6.994, 10.542], [-3.39, 4.199, 10.541], [-1.128, 1.402, 10.544], [-6.784, 20.357, 10.543], [-7.068, 17.712, 10.518], [-4.806, 14.915, 10.517], [-2.543, 12.118, 10.516], [-0.281, 9.322, 10.516], [-9.896, 15.225, 10.518], [-7.633, 12.427, 10.518], [-5.371, 9.632, 10.519], [-3.108, 6.835, 10.519], [-0.847, 4.038, 10.52], [-10.462, 9.943, 10.521], [-8.2, 7.146, 10.519], [-5.937, 4.349, 10.519], [0.284, 14.605, 10.519], [2.547, 11.807, 10.52], [-5.656, 18.956, 8.408], [-3.394, 16.16, 8.408], [-1.131, 13.363, 8.408], [1.131, 10.566, 8.408], [-8.484, 16.47, 8.408], [-6.222, 13.673, 8.408], [-3.959, 10.877, 8.408], [-1.697, 8.08, 8.408], [0.566, 5.283, 8.408], [-9.05, 11.187, 8.408], [-6.787, 8.39, 8.408], [-4.525, 5.594, 8.408], [-2.262, 2.797, 8.408], [0.0, 0.0, 8.408], [-5.939, 16.315, 7.0], [-3.676, 13.518, 7.0], [-1.414, 10.721, 7.0], [0.848, 7.924, 7.0], [-8.767, 13.829, 7.0], [-6.505, 11.032, 7.0], [-4.242, 8.235, 7.0], [-1.98, 5.438, 7.0], [0.283, 2.642, 7.0], [-9.333, 8.546, 7.0], [-7.07, 5.749, 7.0], [-0.848, 16.004, 7.0], [1.414, 13.207, 7.0], [-8.202, 19.112, 7.0]]}, "structure_after_dft": {"cell_A": [[3.959, 13.052, 0.0], [-11.878, 8.701, 0.0], [0.0, 0.0, 27.459]], "symbols": ["Sn", "Sn", "S", "S", "Sn", "Sn", "S", "S", "Sn", "Sn", "S", "S", "Sn", "Sn", "S", "S", "Sn", "Sn", "S", "S", "Sn", "Sn", "S", "S", "Sn", "Sn", "S", "S", "Sn", "Sn", "S", "S", "Sn", "Sn", "S", "S", "Sn", "Sn", "S", "S", "Sn", "Sn", "S", "S", "Te", "Te", "Te", "Te", "Te", "Te", "Te", "Te", "Te", "Te", "Te", "Te", "Te", "Te", "Zr", "Zr", "Zr", "Zr", "Zr", "Zr", "Zr", "Zr", "Zr", "Zr", "Zr", "Zr", "Zr", "Zr", "Si", "Si", "Si", "Si", "Si", "Si", "Si", "Si", "Si", "Si", "Si", "Si", "Si", "Si", "Si", "Si", "Si", "Si", "Si", "Si", "Si", "Si", "Si", "Si", "Si", "Si", "Si", "Si", "Zr", "Zr", "Zr", "Zr", "Zr", "Zr", "Zr", "Zr", "Zr", "Zr", "Zr", "Zr", "Zr", "Zr", "Te", "Te", "Te", "Te", "Te", "Te", "Te", "Te", "Te", "Te", "Te", "Te", "Te", "Te"], "positions_A": [[-15.676, 30.295, 17.497], [-13.609, 32.497, 20.21], [-15.594, 30.716, 20.04], [-13.685, 32.873, 17.641], [-15.708, 34.609, 17.379], [-13.613, 36.781, 20.216], [-15.613, 35.053, 19.918], [-13.646, 37.231, 17.673], [-15.622, 39.028, 17.443], [-13.617, 41.076, 20.437], [-15.608, 39.352, 20.021], [-13.649, 41.554, 17.915], [-11.61, 25.871, 17.418], [-9.71, 28.134, 20.291], [-11.671, 26.337, 19.948], [-9.682, 28.481, 17.722], [-11.691, 30.2, 17.266], [-9.702, 32.47, 20.153], [-11.672, 30.715, 19.781], [-9.65, 32.866, 17.59], [-11.664, 34.604, 17.198], [-9.7, 36.764, 20.228], [-11.654, 35.02, 19.747], [-9.67, 37.207, 17.684], [-11.655, 39.016, 17.386], [-9.673, 41.143, 20.307], [-11.633, 39.361, 19.96], [-9.723, 41.557, 17.754], [-7.676, 21.605, 17.622], [-5.702, 23.735, 20.484], [-7.701, 21.972, 20.184], [-5.755, 24.122, 17.941], [-7.719, 25.86, 17.523], [-5.717, 28.108, 20.333], [-7.728, 26.366, 20.038], [-5.709, 28.506, 17.786], [-7.686, 30.224, 17.332], [-5.745, 32.387, 20.374], [-7.732, 30.679, 19.869], [-5.67, 32.843, 17.848], [-7.615, 34.605, 17.372], [-5.763, 36.746, 20.459], [-7.72, 34.999, 19.925], [-5.703, 37.147, 17.921], [-5.659, 18.946, 14.095], [-3.397, 16.142, 14.046], [-1.147, 13.368, 14.049], [1.132, 10.578, 14.081], [-8.489, 16.456, 14.05], [-6.217, 13.67, 14.063], [-3.957, 10.873, 14.063], [-1.691, 8.089, 14.053], [0.572, 5.304, 14.049], [-9.047, 11.178, 14.089], [-6.775, 8.386, 14.04], [-4.53, 5.601, 14.066], [-2.261, 2.803, 14.084], [-0.005, -0.002, 14.038], [-5.939, 16.313, 12.683], [-3.682, 13.513, 12.673], [-1.412, 10.725, 12.688], [0.851, 7.932, 12.674], [-8.766, 13.822, 12.68], [-6.503, 11.033, 12.688], [-4.237, 8.234, 12.674], [-1.981, 5.441, 12.686], [0.286, 2.646, 12.685], [-9.332, 8.54, 12.682], [-7.074, 5.747, 12.683], [-0.846, 16.006, 12.684], [1.409, 13.211, 12.68], [-8.203, 19.11, 12.685], [-4.526, 17.556, 10.57], [-2.263, 14.762, 10.568], [-0.001, 11.963, 10.568], [2.263, 9.17, 10.569], [-7.354, 15.071, 10.568], [-5.092, 12.271, 10.567], [-2.827, 9.482, 10.568], [-0.565, 6.683, 10.568], [-10.181, 12.584, 10.57], [-7.918, 9.79, 10.571], [-5.656, 6.991, 10.569], [-3.394, 4.196, 10.57], [-1.131, 1.401, 10.571], [-6.788, 20.353, 10.571], [-7.07, 17.713, 10.541], [-4.809, 14.917, 10.538], [-2.545, 12.117, 10.538], [-0.283, 9.328, 10.539], [-9.898, 15.227, 10.539], [-7.635, 12.426, 10.54], [-5.373, 9.635, 10.54], [-3.11, 6.836, 10.539], [-0.849, 4.041, 10.543], [-10.463, 9.945, 10.543], [-8.202, 7.145, 10.541], [-5.939, 4.35, 10.542], [0.282, 14.609, 10.54], [2.545, 11.809, 10.542], [-5.656, 18.956, 8.425], [-3.394, 16.16, 8.425], [-1.131, 13.363, 8.425], [1.131, 10.566, 8.425], [-8.484, 16.47, 8.425], [-6.222, 13.673, 8.425], [-3.959, 10.877, 8.425], [-1.697, 8.08, 8.425], [0.566, 5.283, 8.425], [-9.05, 11.187, 8.425], [-6.787, 8.39, 8.425], [-4.525, 5.594, 8.425], [-2.262, 2.797, 8.425], [0.0, 0.0, 8.425], [-5.939, 16.315, 7.043], [-3.676, 13.518, 7.043], [-1.414, 10.721, 7.043], [0.848, 7.924, 7.043], [-8.767, 13.829, 7.043], [-6.505, 11.032, 7.043], [-4.242, 8.235, 7.043], [-1.98, 5.438, 7.043], [0.283, 2.642, 7.043], [-9.333, 8.546, 7.043], [-7.07, 5.749, 7.043], [-0.848, 16.004, 7.043], [1.414, 13.207, 7.043], [-8.202, 19.112, 7.043]]}}], "run_times": ["starting structure from the learned potential PET-MAD (128 atoms): 36 s on 16 vCPUs (AMD EPYC).", "r²SCAN+rVV10 relaxation in our DFT code (128 atoms): 504 s on 60 vCPUs (AMD EPYC).", "r²SCAN+rVV10 single point in our DFT code (128 atoms): 140 s on 60 vCPUs (Intel Xeon).", "r²SCAN+rVV10 single points on the whole and its two parts in our DFT code (128 atoms): 145 s on 60 vCPUs (AMD EPYC)."]}